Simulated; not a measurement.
{"formula": "SrAcCu2F8", "space_group": "I-4", "property": "relaxed structure and formation energy", "method": {"name": "r²SCAN", "program": "dft", "known_error": "On oxides and halides in our tests, it missed measured formation enthalpies by 0.07 eV per atom and volumes by 1% on average."}, "notes": ["A learned potential took the relaxation's first steps, and DFT finished it. No distortion of lower symmetry was looked for, except any that an order of spins or orbitals brings, so the crystal may be unstable against one.", "The values with spin–orbit coupling rest on a further run, with no atom moved and the spins started along c. All the others leave it out.", "The hull is built from a list of measured and predicted phases of these elements, in the same method. Most of those were relaxed by a learned potential and then loosely by DFT, which in a few left the potential's cell as it was.", "In our tests the cohesive energies of 22 transition metals missed by 0.4 eV per atom on average, and a compound carries its elements' errors in proportion.", "The states at the Fermi level are averaged over about 0.1 eV.", "A label such as Cu1 counts that element's sites, in the structure's order.", "The formation energy is relative to fcc Sr (ferromagnetic in r²SCAN, unlike the real metal; the moments lower that metal by about 8 meV per Sr atom), fcc Cu, fcc Ac and F₂ molecules.", "Our list of phases has no other structure of this formula, so none was compared.", "Actinium has no stable isotope, so this crystal is radioactive.", "Without a U, r²SCAN can turn an insulating oxide or halide with moments into a metal.", "r²SCAN can give a metal moments that are too large, or that the real one lacks, and can choose the wrong order."], "caution": "Some of these results are doubtful; see the notes after them.", "values": {"formation_energy_eV_per_atom": -3.166, "energy_above_hull_meV_per_atom": 117, "cohesive_energy_eV_per_atom": 4.84, "band_gap_eV": 0.0, "states_at_fermi_level_per_eV_per_atom": 0.85, "unenhanced_sommerfeld_coefficient_mJ_per_K2_per_mol_of_atoms": 2.01, "density_g_per_cm3": 5.37, "volume_Å3_per_atom": 15.3, "magnetic_order": "ferromagnetic", "kind_of_order_is_decided_in_this_method": false, "net_moment_μB_per_formula_unit": 1.0, "formation_energy_with_spin_orbit_eV_per_atom": -3.164, "band_gap_with_spin_orbit_eV": 0.0, "states_at_fermi_level_with_spin_orbit_per_eV_per_atom": 0.85, "dimensions_of_bonding": 3, "is_polar": false, "nearest_neighbours_Å": {"Cu–F": 1.98, "Sr–F": 2.47, "Ac–F": 2.48}, "neighbours": {"Sr": "8 F (4 at 2.47 and 4 at 2.53 Å) [SrF₈ triangular dodecahedron]", "Cu1": "4 F at 1.99 Å [CuF₄, with angles of 100 and 131°]", "Cu2": "4 F at 1.98 Å [CuF₄, with angles of 100 and 132°]", "Ac": "8 F (4 at 2.48 and 4 at 2.54 Å) [AcF₈ triangular dodecahedron]", "F1": "1 Cu at 1.98 Å, 1 Ac at 2.48 Å and 1 Sr at 2.53 Å", "F2": "1 Cu at 1.99 Å, 1 Sr at 2.47 Å and 1 Ac at 2.54 Å"}, "shortest_distances_of_other_pairs_Å": {"Sr–Cu": 4.0, "Cu–Ac": 4.0}, "lowest_mixture_of_other_formulas": [{"formula": "SrCuF4", "space_group": "I4/mcm", "share_of_atoms": 0.5, "formation_energy_eV_per_atom": -3.055, "structure_is_from": "the Materials Project"}, {"formula": "AcF3", "space_group": "P6_3cm", "share_of_atoms": 0.333, "formation_energy_eV_per_atom": -4.577, "structure_is_by_analogy": true}, {"formula": "CuF2", "space_group": "P2_1/c", "share_of_atoms": 0.125, "formation_energy_eV_per_atom": -1.833, "structure_is_from": "the Materials Project"}, {"formula": "Cu", "share_of_atoms": 0.042}], "energy_above_that_mixture_meV_per_atom": 117}, "structure": {"cell": {"a": 5.652, "c": 11.495}, "sites": [["Sr", "2a", 0, 0, 0], ["Cu", "2b", 0, 0, 0.5], ["Cu", "2c", 0, 0.5, 0.25], ["Ac", "2d", 0, 0.5, 0.75], ["F", "8g", 0.1454, 0.2145, 0.1793], ["F", "8g", 0.1503, 0.7174, 0.5715]], "relaxed_in": "r²SCAN", "before_relaxation": {"source": "a calculated one from the Alexandria database", "space_group": "I-4", "cell": {"a": 5.703, "c": 11.643}, "sites": [["Sr", "2a", 0, 0, 0], ["Cu", "2b", 0, 0, 0.5], ["Cu", "2c", 0, 0.5, 0.25], ["Ac", "2d", 0, 0.5, 0.75], ["F", "8g", 0.1489, 0.2143, 0.1795], ["F", "8g", 0.15, 0.716, 0.5725]]}}, "notes_on_the_results": {"notes": ["Through its 8 F, Sr shares edges with 4 Ac, and corners with 8 Cu. Through its 4 F, each Cu shares corners with 4 Sr and 4 Ac. Through its 8 F, Ac shares edges with 4 Sr, and corners with 8 Cu.", "The magnetic order is undecided, since the lowest states are too close to rank with confidence.", "The Cu ions lie on a symmetry axis and, by a rough count from the net moment, may have their d level partly filled. Uniform strains that split it led to no clearly lower state, but no run started from a Jahn–Teller distortion that alternates from ion to ion. So r²SCAN could have missed a gap that needs such a distortion, or an order of the orbitals or charges.", "Any gap is under 0.05 eV. Its Fermi level lies less than 0.1 eV above a gap of about 0.9 eV, with 1 electron between them for every 12 atoms, and less than 0.1 eV below a gap of about 2.3 eV, with 1 hole between them for every 12 atoms."]}, "run_times": {"relaxation_and_ground_state": ["The learned potential PET-MAD, first guess at the structure, which DFT may not use (12 atoms): 14 s on 4 vCPUs (AMD EPYC).", "r²SCAN single point, 10 runs (12 atoms): from 12 s (144 k-points, light settings) to 77 s (144 k-points, spin-polarised, light settings) on 4 vCPUs (AMD EPYC), summing to 6.5 min.", "r²SCAN single point, 8 runs (spin-polarised): from 38 s (24 atoms, 108 k-points, light settings) to 6.1 min (48 atoms, 150 k-points) on 16 vCPUs (AMD EPYC), summing to 14 min.", "r²SCAN relaxation (12 atoms, 200 k-points, spin-polarised, 7 steps): 2.4 min on 16 vCPUs (Intel Xeon).", "r²SCAN single point with band energies, 2 runs (12 atoms, 600 k-points, spin-polarised): 89 s (bands at 13 k-points) and 1.8 min (bands at 168 k-points) on 16 vCPUs (Intel Xeon).", "r²SCAN single point with density of states (12 atoms, 5×5×5 k-mesh, 10×10×10 k-mesh for the density of states, spin-polarised): 25 s on 16 vCPUs (AMD EPYC).", "r²SCAN+SOC single point with density of states (12 atoms, 5×5×5 k-mesh, 10×10×10 k-mesh for the density of states): 3.2 min on 16 vCPUs (AMD EPYC).", "Together these used 6.5 vCPU-hours."]}}